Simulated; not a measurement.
{"formula": "Fe4Pd15Bi", "space_group": "P4/mmm", "property": "electric field gradients and quadrupole couplings", "method": {"name": "r²SCAN", "program": "our DFT code", "known_error": "In our tests on 74 crystals, none a known magnet or with a U, 83 quadrupole couplings lay typically 10% from the measured ones, but small ones can be far off, and in four salts with nearly degenerate d orbitals Fe's Mössbauer splittings were mostly 1.6 to 3 times too large."}, "notes": ["The gradients are for atoms at rest. Vzz is the tensor's principal value of largest size. A coupling is the size of eQVzz/h, for the isotope's tabulated quadrupole moment Q (Stone, IAEA, INDC(NDS)-0833, 2021, and for Bi arXiv:2503.19488). A site's number counts its element's sites in the structure's order. The gradients are calculated with harder PAW data than usual, which can change the gradients at elements other than Bi by about a tenth.", "Spin–orbit coupling is left out, which can move the gradients at and beside Bi. In our tests it moved some heavy elements' by next to nothing, and Bi's in Bi₂Se₃ by over half.", "The gradients are those of the magnetic state, whose order, uneven filling of the orbitals or slight distortion can give a site a gradient or an asymmetry that the structure's symmetry forbids. Where it makes a site's atoms differ, the largest is given. An NQR line leaves out the hyperfine field of that order, which would split it.", "The remaining notes are on the crystal's structure and ground state.", "r²SCAN puts the magnetic metals Cr, Fe and Co too low in energy beside many of their compounds, so one that has been made can seem unstable, most of all where that element is among its competing phases.", "r²SCAN can give a metal moments that are too large, or that the real one lacks, and can choose the wrong order."], "caution": "Some of these results are doubtful; see the notes after them.", "values": {"sites": {"Fe1": {"Vzz_1e21_V_per_m2": -0.28, "asymmetry": 0.0}, "Fe2": {"Vzz_1e21_V_per_m2": -0.67, "asymmetry": 0.0}, "Pd1": {"Vzz_1e21_V_per_m2": -9.13, "asymmetry": 0.0, "isotope": "105Pd", "quadrupole_coupling_size_MHz": 146, "highest_NQR_line_MHz": 43.7}, "Pd2": {"Vzz_1e21_V_per_m2": -2.96, "asymmetry": 0.09, "isotope": "105Pd", "quadrupole_coupling_size_MHz": 47.2, "highest_NQR_line_MHz": 14.1}, "Pd3": {"Vzz_1e21_V_per_m2": -3.7, "asymmetry": 0.0, "isotope": "105Pd", "quadrupole_coupling_size_MHz": 59.1, "highest_NQR_line_MHz": 17.7}, "Pd4": {"Vzz_1e21_V_per_m2": -2.44, "asymmetry": 0.0, "isotope": "105Pd", "quadrupole_coupling_size_MHz": 39.0, "highest_NQR_line_MHz": 11.7}, "Pd5": {"Vzz_1e21_V_per_m2": -6.8, "asymmetry": 0.08, "isotope": "105Pd", "quadrupole_coupling_size_MHz": 108, "highest_NQR_line_MHz": 32.5}, "Pd6": {"Vzz_1e21_V_per_m2": -3.0, "asymmetry": 0.1, "isotope": "105Pd", "quadrupole_coupling_size_MHz": 47.8, "highest_NQR_line_MHz": 14.3}, "Bi": {"Vzz_1e21_V_per_m2": 10.6, "asymmetry": 0.0, "Vzz_axis": "along c", "isotope": "209Bi", "quadrupole_coupling_size_MHz": 108, "highest_NQR_line_MHz": 18.0}}}, "structure": {"cell": {"a": 3.92, "c": 19.468}, "sites": [["Fe", "2g", 0, 0, 0.2091], ["Fe", "2g", 0, 0, 0.4027], ["Pd", "1c", 0.5, 0.5, 0], ["Pd", "2e", 0, 0.5, 0.5], ["Pd", "2h", 0.5, 0.5, 0.2084], ["Pd", "2h", 0.5, 0.5, 0.403], ["Pd", "4i", 0, 0.5, 0.1119], ["Pd", "4i", 0, 0.5, 0.3059], ["Bi", "1a", 0, 0, 0]], "relaxed_in": "r²SCAN", "starting_structure": "a calculated one from the Alexandria database"}, "ground_state": {"method": "r²SCAN", "program": "our DFT code", "energy_above_hull_meV_per_atom": 12, "magnetic_order": "ferromagnetic", "kind_of_order_is_decided_in_this_method": false}, "notes_on_the_results": {"notes": ["By Löwdin's projections, Bi's p orbital along the axis of Vzz holds 1.03 electrons, and the two across it 1.02 each on average. These counts move charge from anions to cations, so they compare only between sites with like neighbours, and to about 0.03 electron. In our tests an imbalance of under 0.2 electron followed the gradient poorly.", "The gradient at Pd1, Pd2, Pd3, Pd4, Pd5 and Pd6 is what is left of large parts that cancel. In our repeats of gradients over 0.3 × 10²¹ V/m² that passed our other checks, our DFT code's and VASP's sizes differed by over a quarter at 3 of 36 sites of Pd and 12 of 55 of Pt.", "At Fe1, Fe2, Pd1, Pd2, Pd3, Pd4, Pd5 and Pd6, a coarser mesh of k-points may change the gradient by up to a quarter, or by 0.04 × 10²¹ V/m² where it is small.", "The remaining notes are on the crystal's structure and ground state.", "The magnetic order is undecided, since the lowest states are too close to rank with confidence."]}, "run_times": {"this_property": ["Our DFT code, r²SCAN single point with electric field gradients, 2 runs (20 atoms, spin-polarised, 800 eV cutoff): 2.5 min (324 k-points) and 9.6 min (676 k-points) on 16 vCPUs (Intel Xeon).", "Our DFT code, r²SCAN single point (20 atoms, 784 k-points, spin-polarised): 3.8 min on 16 vCPUs (Intel Xeon).", "Together these used 4.2 vCPU-hours."]}}